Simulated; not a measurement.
{"formula": "Li5GaS4", "space_group": "P2_1/m", "property": "band gap", "method": {"name": "HSE06, without phonons or spin–orbit coupling, but for the values that name the coupling", "program": "dft", "known_error": "In our tests on 150 semiconductors to which it gave 1 to 4 eV, HSE06 missed the measured gap by 0.3 eV on average, and was up to about 1 eV too narrow in ionic ones."}, "notes": ["Coordinates of k are in the reciprocal axes of the conventional cell."], "values": {"band_gap_eV": 3.95, "gap_type": "indirect", "valence_top_at": "Γ", "conduction_bottom_at": "zone-boundary point k = (0, 0, 0.5)", "least_direct_gap_eV": 4.18, "least_direct_gap_at": "Γ", "band_gap_with_spin_orbit_eV": 3.95}, "structure": {"cell": {"a": 6.246, "b": 7.815, "c": 6.871, "beta": 90.67}, "sites": [["Li", "2a", 0, 0, 0], ["Li", "2e", 0.0085, 0.25, 0.4606], ["Li", "2e", 0.3448, 0.25, 0.8335], ["Li", "4f", 0.3549, 0.5134, 0.3337], ["Ga", "2e", 0.6287, 0.25, 0.1718], ["S", "2e", 0.2613, 0.25, 0.1733], ["S", "2e", 0.7527, 0.25, 0.8632], ["S", "4f", 0.2432, 0.5137, 0.669]], "relaxed_in": "r²SCAN", "starting_structure": "a calculated one from the Open Quantum Materials Database"}, "ground_state": {"method": "r²SCAN", "program": "dft", "energy_above_hull_meV_per_atom": 15, "band_gap_eV": 3.37, "magnetic_order": "none"}, "notes_on_the_results": {"notes": ["Spin–orbit coupling doesn't change the gap in r²SCAN on this structure, and so is taken not to change HSE06's."]}, "run_times": {"this_property": ["HSE06 single point with band energies (20 atoms, 16 k-points, bands at 4 k-points): 16 s on 16 vCPUs (AMD EPYC).", "r²SCAN+SOC single point with band energies (20 atoms, 36 k-points, with a search for the band edges over many further k-points): 12 s on 16 vCPUs (AMD EPYC).", "Together these used 7.5 vCPU-minutes.", "Of these, the runs added for a study of the band edges with spin–orbit coupling (methods run: r²SCAN+SOC) used 3.2 vCPU-minutes.", "A calculation may also rest on runs that weren't added for it."]}}